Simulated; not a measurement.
{"material": "amorphous Sb₁₆Te₈₄", "nominal_atomic_percent": {"Sb": 16.0, "Te": 84.0}, "how_its_cells_were_made": "A learned potential (a NEP) cooled 6 melts of about 100 atoms (starting temperature 1200 K) at 0.7 to 2.1 K/ps, under 0.3 GPa, and another, PET-MAD, annealed them. VASP, in r²SCAN+rVV10 without spin, then relaxed each glass's atoms and volume at 0 K. The melts were cooled under a load, which was chosen to bring six trial glasses near their measured densities. So fast a quench leaves more disorder than a real glass has, and the composition may really crystallise or unmix.", "remarks": ["Some of these results are doubtful; see the notes after them."], "cell": "Number 2 of 5. One cell's values scatter about the glass's.", "atoms_in_the_cell": {"Sb": 16, "Te": 84}, "structure": {"method": "A learned potential's quench, last relaxed in r²SCAN+rVV10 by our DFT code.", "cubic_cell_side_angstrom": 15.353, "positions_angstrom": {"Sb": [[3.48, 7.73, 6.13], [1.13, 0.12, 3.49], [5.19, 8.38, 2.47], [2.56, 11.9, 5.26], [2.24, 7.24, 9.88], [13.09, 14.33, 1.02], [4.1, 15.04, 7.29], [7.91, 4.87, 3.95], [9.26, 12.29, 0.26], [13.69, 12.86, 8.92], [8.32, 3.12, 0.42], [4.34, 3.35, 1.02], [13.62, 7.84, 2.92], [12.38, 9.63, 14.1], [0.22, 3.93, 2.04], [4.81, 1.42, 12.45]], "Te": [[10.6, 3.19, 2.3], [14.48, 5.56, 11.95], [1.32, 5.88, 13.74], [12.94, 9.34, 11.27], [14.43, 4.5, 8.7], [3.2, 3.38, 10.45], [11.5, 12.32, 13.82], [11.02, 2.77, 6.13], [14.52, 12.8, 11.68], [4.04, 9.09, 8.82], [9.74, 9.83, 1.68], [7.53, 10.76, 13.64], [5.69, 1.85, 9.78], [12.46, 10.42, 1.82], [7.89, 8.15, 6.08], [3.89, 14.41, 4.43], [7.29, 15.08, 12.89], [2.52, 1.99, 7.17], [11.78, 0.02, 11.79], [12.26, 15.27, 8.85], [14.05, 3.31, 6.09], [13.77, 1.12, 2.8], [5.64, 12.96, 13.78], [11.82, 4.24, 9.69], [6.18, 5.91, 6.06], [5.96, 3.67, 13.89], [8.13, 2.76, 6.65], [15.19, 9.19, 8.23], [14.08, 2.81, 11.86], [7.36, 10.83, 9.37], [1.01, 12.61, 15.31], [9.38, 0.34, 3.16], [4.79, 7.64, 15.05], [6.55, 11.23, 1.91], [6.45, 2.65, 3.04], [2.33, 5.59, 7.59], [3.02, 13.91, 12.12], [4.24, 5.77, 11.47], [0.26, 0.25, 6.56], [3.75, 9.44, 13.16], [1.74, 0.19, 0.57], [14.98, 5.46, 4.49], [2.59, 10.18, 2.75], [3.13, 11.57, 10.36], [13.51, 13.54, 5.63], [1.6, 13.4, 7.87], [1.69, 3.23, 14.55], [10.69, 5.8, 1.11], [3.63, 6.07, 3.59], [10.39, 7.18, 11.5], [13.39, 6.31, 0.5], [7.39, 6.53, 1.69], [0.95, 9.2, 5.69], [7.84, 15.09, 9.36], [0.65, 15.08, 11.29], [5.26, 10.76, 6.12], [11.41, 11.12, 9.17], [8.27, 5.29, 11.67], [8.19, 0.23, 0.39], [6.92, 12.23, 4.48], [7.4, 0.12, 6.64], [13.16, 7.38, 7.55], [11.55, 0.83, 14.85], [12.15, 9.28, 5.68], [10.4, 12.9, 7.07], [1.01, 9.11, 12.65], [9.65, 1.88, 11.53], [5.63, 13.05, 9.72], [9.2, 11.49, 11.33], [9.69, 8.39, 14.01], [10.55, 5.27, 7.39], [15.28, 12.57, 3.77], [10.32, 3.65, 13.59], [3.72, 12.05, 1.02], [2.35, 2.79, 3.54], [0.1, 9.92, 15.14], [9.04, 8.01, 8.72], [9.62, 10.82, 5.37], [10.95, 13.43, 2.69], [4.47, 0.53, 0.63], [6.56, 6.69, 9.89], [14.07, 2.17, 14.57], [11.03, 7.27, 3.83], [1.48, 6.54, 1.87]]}}, "density": {"method": "The volume that VASP's r²SCAN+rVV10 gave after the learned potential's quench.", "known_error": "It was about 4% under the measured density in 32 chalcogenide glasses and films.", "g_per_cm3": 5.81}, "thermal_conductivity": {"method": "Calculated by the harmonic theory of Allen and Feldman, in r²SCAN+rVV10 without spin, by our plane-wave PAW DFT code. That relaxed the cell's atoms again at its volume, to 0.003 eV/Å, and found its force constants by perturbation theory, at 300 eV and Γ. They were interpolated to 4×4×4 wavevectors. The long-ranged forces of the Born charges are left out in this cell, where the filled and empty levels at that k-point, which may be a defect's, lie within 0.5 eV, and the levels there are smeared by 0.05 eV. A mode's diffusivity sums its couplings to the others by the heat flux, and we gave that sum's delta function a Gaussian's standard deviation of 0.25 meV, which is four spacings of the lower half of the modes. The modes have Bose–Einstein statistics, and the structure is frozen at every temperature. Anharmonicity, the long free paths of sound waves, any electrons' heat and a film's interfaces are left out.", "known_error": "It usually reads low, and it failed its check on changes. For about 35 chalcogenide glasses and films at room temperature, it gave a median of about 0.75 of the measured value, and 0.6 to 1.15 for eight in ten. Most bulk selenides read about 0.7, as did Ge₂Sb₂Te₅, the best-measured film, while one laboratory's films and two Te-rich glasses mostly read high. It followed the changes among bulk Ge–Ga–Se glasses, but among like tellurides it did worse than assuming none. Other temperatures are unchecked, and many such glasses soften or crystallise below 600 K.", "at_300_k_w_per_m_k": 0.146, "along_x_y_and_z_at_300_k_w_per_m_k": [0.15, 0.148, 0.142], "by_temperature_w_per_m_k": {"100 K": 0.138, "150 K": 0.143, "200 K": 0.145, "250 K": 0.146, "300 K": 0.146, "400 K": 0.147, "500 K": 0.147, "600 K": 0.147}}, "notes_on_the_results": {"remarks": ["2 of the 6 melts showed Bragg peaks at first, and ended amorphous only when cooled again, faster.", "1 of the 6 melts ended with crystallites or stacked layers, and is left out."]}, "run_times": ["r²SCAN+rVV10 relaxation, perturbation theory and Allen–Feldman sums in our DFT code (100 atoms): 3,503 s on 16 vCPUs (AMD EPYC)."]}